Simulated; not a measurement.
{"formula": "YCo4Si2", "space_group": "P4_2/mnm", "property": "plasma frequency and Fermi velocity", "method": {"name": "r²SCAN", "program": "The DFT code and BoltzTraP2 26.3.1", "known_error": "In our tests on 28 metals, its plasma frequencies missed the measured ones by 13% in the median and were mostly too high, most of all in the magnets Fe and FeSn, at 1.7 and 2.6 times the measured."}, "notes": ["BoltzTraP2 interpolated the bands from 288 irreducible k-points. The sums over the Fermi surface are at 300 K, without spin–orbit coupling. The plasma frequency is Drude's, unscreened. All electrons are taken to have one mean free path λ, which isn't calculated. Correlations that make electrons heavier are left out.", "These are the figures of the magnetic order that is given, and can change much with that order.", "The remaining notes are on the crystal's structure and ground state.", "r²SCAN puts the magnetic metals Cr, Fe and Co too low in energy beside many of their compounds, so one that has been made can seem unstable, most of all where that element is among its competing phases.", "r²SCAN can give a metal moments that are too large, or that the real one lacks, and can choose the wrong order."], "caution": "The crystal's structure or ground state is in some doubt; see the notes after the results.", "values": {"plasma_frequency_eV": 3.13, "rms_fermi_velocity_1e5_m_per_s": 2.73, "resistivity_times_mean_free_path_1e-16_ohm_m2": 16.0, "lowest_plasma_frequency_eV": 2.91, "highest_plasma_frequency_eV": 3.52, "resistivity_times_mean_free_path_along_best_axis_1e-16_ohm_m2": 13.3, "resistivity_times_mean_free_path_along_worst_axis_1e-16_ohm_m2": 17.9, "spin_polarisation_of_current_percent": 49}, "structure": {"cell": {"a": 7.037, "c": 3.773}, "sites": [["Y", "2a", 0, 0, 0], ["Co", "8i", 0.1502, 0.5885, 0], ["Si", "4f", 0.2824, 0.2824, 0]], "relaxed_in": "r²SCAN", "starting_structure": "a calculated one from the Alexandria database"}, "ground_state": {"method": "r²SCAN", "program": "dft", "energy_above_hull_meV_per_atom": 122, "magnetic_order": "ferromagnetic", "kind_of_order_is_decided_in_this_method": false}, "notes_on_the_results": {"notes": ["The plasma frequency is 2.91 eV in the ab plane and 3.52 along c, with a root mean square of 3.13.", "The resistivity times λ is 17.9 × 10⁻¹⁶ Ω m² in the ab plane and 13.3 along c, with a harmonic mean of 16.0.", "The mean plasma frequency is 2.70 eV for the majority spin and 1.58 eV for the minority spin, which add in squares. In these sums the two spins have 0.23 and 0.44 states per eV and atom, with root-mean-square velocities of 3.99 and 1.71 × 10⁵ m/s. With one relaxation time, the current's spin polarisation is 49%, in favour of the majority spin.", "The remaining notes are on the crystal's structure and ground state.", "The magnetic order is undecided, since the lowest states are too close to rank with confidence."]}, "run_times": {"this_property": ["r²SCAN single point with band energies, 5 runs (14 atoms, 512 k-points, spin-polarised): from 13 s (bands at 54 k-points) to 68 s (bands at 320 k-points) on 16 vCPUs (AMD EPYC), summing to 3.1 min.", "BoltzTraP2, band interpolation and Boltzmann transport, 3 runs (14 atoms, 20 bands): from 6 s (54 irreducible k-points) to 8 s (288 irreducible k-points) on 4 vCPUs (AMD EPYC), summing to 21 s.", "Together these used 52 vCPU-minutes."]}}